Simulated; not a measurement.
{"formula": "ScTa2Ru", "space_group": "Immm", "property": "Mössbauer parameters", "of": {"nucleus": "99Ru"}, "method": {"name": "r²SCAN", "program": "dft", "known_error": "In our tests its isomer shifts missed 11 measured ones by 0.06 mm/s on average, of a range of 1.9."}, "notes": ["The parameters are for atoms at rest. Velocities are for the γ ray of 89.4 keV. The coupling is eQVzz, for the excited level's tabulated quadrupole moment Q of +231 mb (Stone, IAEA, INDC(NDS)-0833, 2021).", "The isomer shift is against Ru metal, from the density at the nucleus by a straight line that is fitted to the measured shifts of 11 sites. Four of those are complex ions, which we calculated in salts of our own choice. We haven't compared this nucleus's calculated couplings with measured ones.", "Spin–orbit coupling is left out, which can move the gradients at and beside Ta. In our tests it moved some heavy elements' by next to nothing, and Bi's in Bi₂Se₃ by over half."], "values": {"sites": {"Ru": {"isomer_shift_mm_per_s": -0.01, "quadrupole_coupling_mm_per_s": -0.36, "Vzz_1e21_V_per_m2": -4.61, "asymmetry": 0.61, "Vzz_axis": "along c"}}}, "structure": {"cell": {"a": 3.199, "b": 4.529, "c": 9.61}, "sites": [["Sc", "2a", 0, 0, 0], ["Ta", "4j", 0.5, 0, 0.2679], ["Ru", "2c", 0.5, 0.5, 0]], "relaxed_in": "r²SCAN", "starting_structure": "a calculated one from the Alexandria database"}, "ground_state": {"method": "r²SCAN", "program": "dft", "energy_above_hull_meV_per_atom": 87, "magnetic_order": "none"}, "notes_on_the_results": {"notes": ["By Löwdin's projections, Ru's d orbitals hold 7.42 electrons, and dxy + dx²−y² − (dxz + dyz)/2 − dz² is +0.11, with z along the axis of Vzz. These counts move charge from anions to cations, so they compare only between sites with like neighbours, and to about 0.03 electron. A positive imbalance makes Vzz more positive, but uneven p orbitals, which aren't counted, often outweigh it."]}, "run_times": {"this_property": ["r²SCAN single point with electric field gradients, 2 runs (4 atoms): 9 s (6,000 k-points) and 31 s (15,552 k-points) on 16 vCPUs (AMD EPYC).", "r²SCAN single point (4 atoms, 3,000 k-points): 28 s on 4 vCPUs (AMD EPYC).", "Together these used 13 vCPU-minutes."]}}